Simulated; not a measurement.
{"material": "amorphous Si₆₅Al₂₃Ba₁₂ oxynitride with 19% N", "family": "silicate glasses and oxynitrides", "design": {"base": "Si", "second": "Al", "second_percent": 23, "third": "Ba", "third_percent": 12, "fourth": null, "fourth_percent": 0, "nitrogen": 19}, "nominal_atomic_percent": {"Al": 8.81, "Ba": 4.59, "N": 11.73, "O": 49.99, "Si": 24.89}, "method": "One cell of this glass, which learned potentials quenched from the melt and DFT then relaxed. One cell's values scatter about the glass's. Springs kept the hot anions from pairing. So fast a quench leaves more disorder than a real glass has, and the composition may really crystallise or unmix. VASP then calculated the cells in r²SCAN+rVV10 at one k-point, without spin. A cell counts as relaxed if no force is over 0.15 eV/Å. A learned potential proposes how the ions follow a strain or a field, and directions in which it slides are pinned. That can leave one cell's modulus a fifth too high. The moduli are Voigt's averages, an upper bound. Neighbours are counted within 1.32 times the cation's usual distance to its three nearest anions, and their means are over the cations. The mean bond length averages each kind of bond's median. The formation energy is from the elements' crystals and molecules, whose runs had their own cutoff and k-meshes, with no correction. The electrons' responses are plain r²SCAN's. The spectrum is of independent electrons on a finer mesh, with the empty bands raised by HSE06's shift. Tauc's line is fitted where α is 30,000 to 200,000 per cm, and no gap is given where it ends well below the cells' lowest transitions. The index is at 633 nm, from ε∞ in a finite field, with that spectrum's dispersion.", "check_against_measurements": {"summary": "Against measurements on dense films and bulk glasses of oxides and oxynitrides, this method's mean error, and its root-mean-square error in a change, were: density 1% low and 5% (45 cases); Young's modulus 18% low and 21% (29 cases); index 1% high and 3% (34 cases); dielectric constant κ 3% low and 37% (76 cases); Tauc gap 13% low and 23% (31 cases, and 1 with no value). Over amorphous materials of all sorts, they were 1% high and 2% for 50 bond lengths, and 1% high and 13% for 53 coordination numbers. No formation energy or thermal conductivity was compared.", "properties": {"density": {"bar": "met", "least_change_taken_as_resolved": "12%"}, "Young's modulus": {"bar": "missed, with an error in a change of 21% (23% among films), against a bar of 11% and 64% for predicting no change", "least_change_taken_as_resolved": "26%"}, "refractive index": {"bar": "missed, with an error in a change of 4.1% among films, against a bar of 3.5% and 19% for predicting no change", "least_change_taken_as_resolved": "7%"}, "dielectric constant κ": {"bar": "missed, with an error in a change of 37% (45% among films), against a bar of 15% and 90% for predicting no change", "least_change_taken_as_resolved": "45%"}, "Tauc gap": {"bar": "missed, with an error in a change of 23%, against a bar of 9% and 39% for predicting no change", "least_change_taken_as_resolved": "26%"}, "mean bond length": {"bar": "missed, with an error in a change of 2.7% among films, against a bar of 2% and 22% for predicting no change", "least_change_taken_as_resolved": "4%"}, "mean coordination number": {"bar": "missed, with an error in a change of 13% (15% among films), against a bar of 10% and 69% for predicting no change", "least_change_taken_as_resolved": "17%"}}}, "atoms_in_the_cell": {"Al": 8, "Ba": 5, "N": 12, "O": 49, "Si": 25}, "density_g_per_cm3": 3.04, "youngs_modulus_gpa": 82.462, "mean_coordination": 4.684, "mean_bond_length_angstrom": 2.03, "formation_energy_ev_per_atom": -2.658, "static_dielectric_constant": 7.332, "refractive_index": 1.649, "tauc_gap_ev": 5.26, "bulk_modulus_gpa": 53.702, "shear_modulus_gpa": 33.142, "electronic_dielectric_constant": 2.669, "hse06_gap_between_levels_at_gamma_ev": 4.732, "failures": [], "structure_from_the_learned_potential": {"cubic_cell_side_angstrom": 11.206, "positions_angstrom": {"Al": [[1.793, 5.078, 3.992], [6.173, 5.4, 0.105], [9.583, 7.967, 2.612], [0.558, 0.054, 10.379], [1.292, 8.785, 1.013], [10.685, 2.967, 4.892], [5.893, 2.757, 1.728], [7.612, 3.791, 5.778]], "Ba": [[10.795, 5.972, 0.1], [1.575, 1.243, 2.482], [6.403, 6.882, 3.494], [10.998, 7.808, 5.882], [5.692, 2.421, 8.73]], "N": [[9.526, 6.853, 4.061], [5.706, 3.693, 5.431], [5.099, 1.818, 3.175], [0.977, 1.969, 10.672], [7.623, 8.581, 9.981], [3.433, 10.951, 4.114], [7.649, 2.964, 2.269], [4.036, 4.95, 7.575], [5.797, 7.234, 7.606], [7.534, 1.95, 4.82], [5.637, 10.818, 10.163], [0.497, 10.633, 8.623]], "O": [[3.866, 7.115, 9.339], [0.098, 4.641, 4.317], [5.723, 5.232, 9.617], [3.134, 5.625, 0.186], [2.145, 4.376, 2.459], [10.398, 2.587, 6.551], [1.962, 0.934, 7.008], [7.006, 8.244, 5.811], [5.724, 1.881, 0.236], [10.197, 7.539, 9.643], [1.164, 10.446, 0.556], [10.024, 1.981, 3.564], [7.031, 9.521, 1.209], [1.644, 7.707, 10.816], [9.971, 2.945, 9.161], [9.572, 4.855, 2.262], [6.572, 9.882, 7.853], [10.066, 0.629, 10.565], [5.201, 4.448, 1.395], [3.114, 3.297, 9.395], [6.045, 10.358, 3.427], [1.245, 2.433, 4.927], [3.449, 1.016, 10.491], [8.544, 7.03, 7.731], [7.301, 5.584, 5.893], [8.489, 9.176, 3.311], [7.958, 3.165, 7.433], [4.359, 11.141, 1.502], [2.074, 9.629, 6.165], [3.136, 4.815, 5.041], [4.618, 9.617, 6.297], [11.084, 8.137, 1.784], [9.073, 4.139, 4.792], [8.627, 7.419, 1.194], [10.902, 10.617, 6.335], [3.631, 2.603, 6.327], [1.558, 3.66, 7.313], [3.749, 8.196, 4.427], [1.618, 6.828, 3.954], [8.169, 0.427, 2.508], [7.771, 4.709, 0.256], [1.793, 5.6, 9.17], [3.196, 3.117, 0.792], [2.629, 8.535, 2.089], [9.872, 3.125, 0.501], [9.258, 9.414, 7.989], [6.169, 7.071, 0.61], [9.125, 0.787, 7.925], [3.855, 6.201, 2.615]], "Si": [[9.805, 5.268, 3.842], [8.408, 1.813, 3.338], [2.591, 2.407, 10.676], [4.713, 0.095, 3.108], [10.485, 2.187, 10.524], [7.4, 8.127, 0.45], [8.954, 8.112, 8.926], [5.85, 8.812, 6.863], [4.817, 0.521, 0.056], [7.267, 6.875, 6.766], [4.175, 4.141, 6.02], [5.956, 2.321, 4.511], [10.152, 10.743, 7.846], [7.477, 10.199, 2.634], [9.374, 2.406, 7.742], [1.208, 10.736, 7.05], [2.925, 7.446, 3.196], [2.006, 2.39, 6.341], [2.554, 4.406, 8.347], [6.595, 9.8, 9.451], [8.659, 3.867, 1.312], [2.616, 6.612, 10.231], [3.441, 9.666, 5.153], [3.446, 4.741, 1.526], [4.897, 6.138, 8.529]]}}, "structure_relaxed_by_dft": {"cubic_cell_side_angstrom": 11.177, "positions_angstrom": {"Al": [[1.778, 5.072, 3.966], [6.144, 5.389, 0.087], [9.57, 7.956, 2.634], [0.549, 0.056, 10.348], [1.304, 8.786, 1.024], [10.649, 2.964, 4.886], [5.861, 2.748, 1.714], [7.587, 3.77, 5.767]], "Ba": [[10.815, 5.933, 0.15], [1.505, 1.223, 2.489], [6.401, 6.912, 3.471], [11.01, 7.732, 5.947], [5.65, 2.361, 8.661]], "N": [[9.509, 6.853, 4.09], [5.683, 3.658, 5.45], [5.075, 1.813, 3.164], [0.966, 1.97, 10.628], [7.637, 8.556, 9.962], [3.398, 10.924, 4.101], [7.616, 2.953, 2.271], [3.992, 4.983, 7.536], [5.785, 7.237, 7.55], [7.508, 1.931, 4.808], [5.602, 10.776, 10.102], [0.482, 10.581, 8.602]], "O": [[3.848, 7.147, 9.288], [0.097, 4.635, 4.317], [5.705, 5.243, 9.566], [3.168, 5.633, 0.156], [2.078, 4.434, 2.391], [10.379, 2.548, 6.54], [1.927, 0.932, 6.997], [7.037, 8.236, 5.777], [5.702, 1.866, 0.225], [10.191, 7.463, 9.626], [1.175, 10.441, 0.557], [10.003, 1.977, 3.551], [7.011, 9.495, 1.202], [1.643, 7.712, 10.805], [9.924, 2.922, 9.146], [9.528, 4.855, 2.278], [6.62, 9.862, 7.824], [10.03, 0.624, 10.572], [5.183, 4.437, 1.376], [3.105, 3.295, 9.364], [6.019, 10.346, 3.416], [1.238, 2.435, 4.911], [3.431, 1.013, 10.444], [8.519, 6.957, 7.722], [7.268, 5.562, 5.845], [8.455, 9.151, 3.313], [7.931, 3.137, 7.414], [4.324, 11.104, 1.486], [2.1, 9.58, 6.184], [3.127, 4.768, 4.989], [4.659, 9.654, 6.265], [11.072, 8.15, 1.813], [9.054, 4.116, 4.799], [8.613, 7.393, 1.218], [10.884, 10.564, 6.293], [3.602, 2.6, 6.357], [1.525, 3.678, 7.297], [3.779, 8.17, 4.437], [1.626, 6.824, 3.968], [8.158, 0.423, 2.484], [7.745, 4.705, 0.25], [1.782, 5.605, 9.154], [3.177, 3.116, 0.794], [2.64, 8.527, 2.1], [9.854, 3.132, 0.522], [9.263, 9.324, 7.938], [6.15, 7.057, 0.595], [9.092, 0.747, 7.906], [3.855, 6.184, 2.609]], "Si": [[9.773, 5.265, 3.858], [8.385, 1.8, 3.33], [2.58, 2.402, 10.644], [4.676, 0.097, 3.091], [10.448, 2.184, 10.514], [7.393, 8.099, 0.452], [8.949, 8.044, 8.905], [5.88, 8.818, 6.822], [4.794, 0.505, 0.041], [7.259, 6.851, 6.725], [4.155, 4.131, 6.006], [5.933, 2.311, 4.501], [10.122, 10.676, 7.803], [7.449, 10.176, 2.626], [9.341, 2.371, 7.726], [1.209, 10.687, 7.044], [2.937, 7.434, 3.205], [1.976, 2.391, 6.339], [2.542, 4.412, 8.326], [6.608, 9.777, 9.424], [8.622, 3.865, 1.318], [2.617, 6.631, 10.197], [3.451, 9.649, 5.149], [3.434, 4.75, 1.506], [4.878, 6.156, 8.484]]}}, "run_times": ["melt and quench on the learned potential PET-MAD-S 1.6 (with VASP's single points, to correct its pressure), 6 runs (97 to 99 atoms): 2,788 to 4,351 s each on 4 vCPUs (Intel Xeon).", "r²SCAN+rVV10 relaxation in VASP, 6 runs (97 to 99 atoms): 190 to 1,032 s each on 16 vCPUs (AMD EPYC, Intel Xeon).", "r²SCAN response to a field in VASP, 4 runs (97 to 99 atoms): 904 to 1,945 s each on 16 vCPUs (AMD EPYC, Intel Xeon).", "r²SCAN+rVV10 force constants in VASP, 4 runs (97 to 99 atoms): 397 to 1,033 s each on 16 vCPUs (AMD EPYC, Intel Xeon).", "r²SCAN+rVV10 elastic constants in VASP, 6 runs (97 to 99 atoms): 717 to 1,233 s each on 16 vCPUs (AMD EPYC, Intel Xeon).", "HSE06 levels in VASP, 4 runs (97 to 99 atoms): 144 to 225 s each on 16 vCPUs (AMD EPYC, Intel Xeon).", "r²SCAN optical spectrum in VASP, 4 runs (97 to 99 atoms): 324 to 709 s each on 16 vCPUs (AMD EPYC, Intel Xeon)."]}